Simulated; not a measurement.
{"formula": "Rb2TcH9", "space_group": "P-62m", "property": "spin–orbit splittings at the band edges", "method": {"name": "r²SCAN with spin–orbit coupling", "program": "dft", "known_error": "In our tests on 11 semiconductors with no atom heavier than tellurium, r²SCAN's split-off energies were typically 5% under the measured ones (in Carrier and Wei, arXiv:cond-mat/0403409), while its gaps are usually too narrow, and its spin splittings have had only one test against measurement (Sakano et al., arXiv:1205.3005)."}, "notes": ["The bands, and so the gap, were made self-consistent with spin–orbit coupling, with no atom moved.", "Coordinates of k are in the reciprocal axes of the conventional cell.", "The remaining notes are on the crystal's structure and ground state.", "The gap in r²SCAN is typically 20 to 30% too narrow, by our tests."], "structure": {"cell": {"a": 9.925, "c": 5.768}, "sites": [["Rb", "3f", 0.4097, 0, 0], ["Rb", "3g", 0.7382, 0, 0.5], ["Tc", "1a", 0, 0, 0], ["Tc", "2d", "1/3", "2/3", 0.5], ["H", "3f", 0.8333, 0, 0], ["H", "6i", 0.1208, 0, 0.2034], ["H", "6k", 0.1513, 0.5215, 0.5], ["H", "12l", 0.2307, 0.6932, 0.2907]], "relaxed_in": "r²SCAN", "starting_structure": "a guess, made by putting other elements into another crystal's structure, and relaxing or resizing it with learned potentials"}, "values": {"r²SCAN_gap_without_the_coupling_eV": 5.31, "r²SCAN_gap_with_the_coupling_eV": 5.29, "valence_top_at": "near k = (0.33, 0, 0.5)", "conduction_bottom_at": "near k = (0.17, 0.17, 0)", "valence_spin_splitting_meV": 6, "valence_spin_splitting_coefficient_α_eV_Å": "under 0.05", "conduction_spin_splitting_meV": 0}, "ground_state": {"method": "r²SCAN", "program": "dft", "energy_above_hull_meV_per_atom": 0, "magnetic_order": "none"}, "notes_on_the_results": {"notes": ["Without the coupling, the valence edge at H has three levels within 94 meV. With it, the second pair of levels there lies 71 meV lower than the first, and the third 130 meV lower. The closest fit to one threefold level has a split-off energy of 70 meV. That doesn't count as a value, since without the coupling another level lies only 40 meV beyond them, and may be among those pairs.", "Without the coupling, the conduction edge isn't a threefold level that lies clear of the other bands, so it gets no split-off energy.", "Spins at the valence edge: the band's two branches lie 6.1 meV apart. The edge lies 0.122 Å⁻¹ from L, where time reversal makes them meet, and 3.7 meV higher than the band there. Near L they have no splitting that is linear in k, or one with a coefficient under 0.05 eV Å. The fit gives about 0.046, which is too small to be resolved here.", "Spins at the conduction edge: the band's two branches lie within 1 meV of each other. The edge is a valley away from the k-points at which time reversal makes them meet, so it has no linear coefficient."]}, "run_times": {"this_property": ["r²SCAN+SOC single point with band energies (36 atoms, 36 k-points, with a search for the band edges over many further k-points): 38 s on 16 vCPUs (AMD EPYC)."]}}